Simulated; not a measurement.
{"material": "amorphous SiO₂/largely crystalline HfO₂ with an oxide layer of 75% Li and 25% V", "family": "dipole layers between amorphous silica and largely crystalline hafnia", "design": {"dopant": "V", "codopant": "Li", "share": 75}, "added_cations_1e14_per_cm2": {"Li": 5.44, "V": 1.81}, "method": "Learned potentials made this structure. NEP89 quenched the two films, and PET-MAD relaxed them, and then, with every mass set to 25 u, melted the middle of the stack at 5000 K, held it at 3200 K for 4.5 ps, cooled it to 1400 K in 9 ps and then to 100 K, and relaxed it. r²SCAN at 500 eV (PAW, Γ point, dipole correction) then relaxed it for up to 12 steps, towards 0.12 eV/Å. Atoms tagged 0 stayed where the potentials put them, and those tagged 2 moved as one body. The undoped stacks' and crystalline oxides' values were calculated beforehand in the DFT code, with the same PAW files. A threshold shift is the vacuum step of a blank, which is the same stack with a layer of HfO₂, less this stack's.", "check_against_measurements": "This method missed its check: for six elements, differences between mean shifts were 0.32 V off, where 0.25 was allowed and predicting no change gives 0.44. That supports a large change's direction, and not its size. The other quantities are unchecked. No measured shift was compared for Li. No measured shift was compared for V.", "limits": "There is no silicon channel, gate metal or fixed charge, and the layer was put at the interface by hand. The potentials have no explicit long-range electrostatics. PET-MAD's energies favour large dipoles more than r²SCAN's do, so it probably exaggerates differences between layers. The slab's free faces can set its gap. The melt's height is fixed by an assumed volume for each oxide, which the added thickness mostly repeats.", "note": "This is one small glass. Its step scatters from glass to glass by 0.6 to 1.2 V, depending on the layer, so only the mean of many is a prediction. A state's shares are as the DFT code divides it among the atoms, and another division would give other shares.", "zero_of_the_shifts": "The blank only adds HfO₂ to HfO₂, which should shift nothing, yet its vacuum step lies 0.26 ± 0.05 V from that of the stack with no layer, for an unknown cause. So the zero of these shifts is unsure by about that much, and those from the blank were mostly more negative than the measured ones.", "threshold_shift_of_all_cells_V": {"mean": -0.813, "standard_error": 0.087, "cells": 126, "mean_from_the_stack_with_no_layer": -0.547}, "r2SCAN": {"vacuum_step_hafnia_less_silica_eV": -1.497, "slab_gap_eV": 2.487, "highest_filled_state_shares": {"O": 0.94, "Si": 0.03, "Hf": 0.01, "Li": 0.02, "V": 0.0}, "lowest_empty_state_shares": {"O": 0.27, "Si": 0.01, "Hf": 0.02, "Li": 0.0, "V": 0.7}, "threshold_shift_V": 0.763, "largest_force_left_eV_per_angstrom": 0.189, "dopants": {"Li": {"effective_coordination_number": 2.94, "oxygen_bond_angstrom": 1.941, "share_of_its_oxygens_on_Si": 0.35, "share_of_its_oxygens_on_Hf": 0.71}, "V": {"effective_coordination_number": 4.04, "oxygen_bond_angstrom": 1.731, "share_of_its_oxygens_on_Si": 0.22, "share_of_its_oxygens_on_Hf": 0.78}}, "Si_O_Si_bridges": 43, "oxygens_on_one_Si": 10, "O_O_bonds": 0}, "structure_from_the_learned_potentials": {"cell_angstrom": [10.5, 10.5, 28.0], "elements": "O O Si O O O O O O O Si O O O Si Si O O Si Si O O Si Si O O Si O Si Si O Si Si Si Si Si O Si Si O Si O Si O O O O O Si O O O O O O Si O O O O O O O Si O O Si O O O O O O Hf Hf Hf O O O Hf O O O O O Hf O O O Hf Hf Hf O O O Hf O O O O O Hf O O O O O O O Hf O O O O Hf O Hf O O Hf Hf O O O Hf O O O O O Hf O Hf Hf Hf Hf O Hf O O O Hf O Hf Li O Li Li Li V O O O V Li O O Li O O", "tags": "1010001011010010111101101000001110001111111110101111000010000010000101112211222121112211111212222121121221212212111112122111222222211112111222211111111111111111", "positions_angstrom": [[8.586, 9.149, 9.952], [10.096, 2.97, 6.089], [1.334, 9.602, 11.257], [10.276, 7.886, 8.212], [8.275, 9.634, 7.568], [0.673, 5.413, 7.33], [6.888, 6.439, 10.618], [6.567, 9.819, 5.424], [0.862, 6.39, 9.872], [10.139, 1.841, 13.927], [7.968, 6.648, 6.438], [0.623, 1.814, 16.582], [10.433, 0.871, 7.633], [6.603, 4.826, 8.43], [6.566, 7.223, 12.013], [10.237, 1.318, 6.078], [8.603, 2.316, 16.29], [8.936, 0.376, 11.981], [8.098, 0.124, 10.551], [3.848, 4.834, 10.898], [8.426, 7.992, 5.582], [3.528, 1.713, 10.975], [10.032, 2.345, 15.504], [3.906, 7.888, 7.988], [6.505, 6.068, 13.205], [9.047, 0.356, 5.454], [1.273, 0.52, 8.464], [5.052, 3.951, 6.608], [8.095, 9.594, 5.956], [8.754, 8.41, 8.52], [5.375, 4.348, 10.7], [3.957, 8.042, 10.951], [3.079, 2.528, 9.696], [2.573, 0.771, 5.924], [4.541, 2.48, 7.059], [5.128, 10.182, 6.089], [3.734, 6.444, 10.804], [10.15, 1.385, 12.343], [0.445, 6.736, 11.452], [9.612, 6.153, 12.153], [6.745, 4.913, 10.042], [5.262, 8.181, 11.888], [2.646, 5.345, 13.302], [2.865, 4.141, 9.829], [3.357, 4.259, 12.335], [2.347, 10.496, 7.36], [7.961, 3.938, 10.466], [4.578, 6.407, 7.839], [9.1, 2.917, 9.899], [10.108, 2.604, 11.218], [0.354, 8.38, 11.589], [8.496, 1.424, 9.605], [7.896, 7.128, 8.007], [5.435, 1.147, 6.771], [3.135, 2.264, 6.263], [9.962, 4.317, 7.051], [6.582, 0.118, 10.977], [4.354, 2.448, 8.665], [2.32, 7.533, 7.749], [6.473, 6.124, 6.08], [8.878, 5.3, 6.328], [1.109, 0.936, 5.244], [4.163, 8.557, 9.433], [0.96, 6.769, 8.224], [9.624, 3.639, 8.498], [4.681, 8.892, 6.974], [5.628, 5.337, 7.231], [1.73, 1.966, 9.017], [3.78, 10.468, 5.165], [1.048, 0.476, 12.155], [1.68, 6.262, 12.399], [1.141, 9.996, 9.691], [5.799, 5.691, 20.825], [7.054, 2.189, 22.406], [8.527, 4.334, 17.009], [3.335, 0.339, 17.189], [8.522, 5.693, 21.011], [5.8, 2.19, 20.824], [5.762, 0.44, 22.781], [3.731, 7.516, 17.196], [5.76, 7.446, 22.78], [4.936, 7.438, 18.96], [3.795, 6.146, 14.052], [10.152, 4.004, 15.555], [0.507, 3.942, 22.772], [9.638, 7.441, 21.299], [10.144, 9.204, 17.2], [9.991, 7.451, 19.174], [7.623, 5.21, 15.339], [5.9, 2.157, 18.769], [8.919, 7.65, 17.256], [7.056, 9.188, 22.406], [4.9, 1.87, 17.017], [3.274, 2.192, 21.02], [5.802, 9.186, 20.822], [9.636, 3.941, 21.298], [0.508, 0.441, 22.773], [4.535, 0.499, 19.176], [8.524, 9.19, 21.012], [4.669, 3.877, 19.258], [1.968, 0.626, 18.61], [4.386, 7.444, 21.31], [8.327, 7.861, 15.348], [8.203, 7.439, 22.829], [2.948, 3.941, 22.832], [7.432, 8.846, 17.664], [5.76, 3.944, 22.781], [4.66, 5.444, 17.099], [8.201, 3.941, 22.824], [1.799, 9.19, 22.406], [10.098, 5.814, 17.126], [0.506, 7.441, 22.773], [2.834, 9.04, 11.571], [9.713, 3.817, 18.945], [5.889, 5.493, 18.679], [1.784, 3.928, 18.524], [0.572, 2.223, 18.633], [0.55, 5.685, 20.816], [2.061, 6.1, 16.61], [1.8, 5.689, 22.405], [7.055, 5.691, 22.406], [0.097, 6.617, 14.662], [4.8, 9.445, 17.166], [6.93, 3.712, 18.084], [9.637, 0.442, 21.3], [3.272, 9.194, 21.02], [2.948, 0.442, 22.835], [3.272, 5.693, 21.019], [0.547, 2.189, 20.818], [8.203, 0.44, 22.828], [4.388, 0.442, 21.311], [9.996, 0.489, 19.2], [8.523, 6.598, 13.863], [0.908, 9.231, 18.659], [5.99, 9.474, 18.784], [4.388, 3.944, 21.309], [2.358, 9.087, 17.024], [5.481, 5.62, 15.018], [2.12, 7.36, 18.851], [0.549, 9.186, 20.818], [8.52, 2.19, 21.012], [1.801, 2.191, 22.404], [2.946, 7.441, 22.833], [0.921, 5.766, 18.729], [2.784, 1.549, 12.606], [5.194, 7.437, 15.771], [3.47, 4.085, 17.777], [6.544, 8.688, 15.887], [6.839, 10.1, 12.801], [0.823, 5.462, 15.566], [5.997, 0.955, 14.449], [7.128, 0.643, 18.796], [7.718, 8.122, 12.685], [4.916, 1.92, 15.21], [8.704, 0.14, 17.833], [3.365, 1.117, 15.19], [7.642, 6.093, 17.969], [5.195, 1.082, 10.404], [4.99, 3.585, 14.818], [1.784, 4.517, 14.41]]}, "structure_after_r2SCAN": {"cell_angstrom": [10.5, 10.5, 28.0], "elements": "O O Si O O O O O O O Si O O O Si Si O O Si Si O O Si Si O O Si O Si Si O Si Si Si Si Si O Si Si O Si O Si O O O O O Si O O O O O O Si O O O O O O O Si O O Si O O O O O O Hf Hf Hf O O O Hf O O O O O Hf O O O Hf Hf Hf O O O Hf O O O O O Hf O O O O O O O Hf O O O O Hf O Hf O O Hf Hf O O O Hf O O O O O Hf O Hf Hf Hf Hf O Hf O O O Hf O Hf Li O Li Li Li V O O O V Li O O Li O O", "tags": "1010001011010010111101101000001110001111111110101111000010000010000101112211222121112211111212222121121221212212111112122111222222211112111222211111111111111111", "positions_angstrom": [[8.581, 9.179, 9.939], [10.096, 2.97, 6.089], [1.327, 9.576, 11.227], [10.276, 7.886, 8.212], [8.275, 9.634, 7.568], [0.673, 5.413, 7.33], [6.915, 6.508, 10.496], [6.567, 9.819, 5.424], [0.9, 6.371, 9.834], [10.232, 1.934, 13.833], [7.968, 6.648, 6.438], [1.296, 2.055, 16.126], [10.433, 0.871, 7.633], [6.603, 4.826, 8.43], [6.626, 7.35, 11.861], [10.237, 1.318, 6.078], [9.358, 2.317, 16.587], [8.957, 0.433, 11.96], [8.106, 0.156, 10.527], [3.88, 4.862, 10.858], [8.426, 7.992, 5.582], [3.551, 1.728, 10.983], [10.449, 2.52, 15.346], [3.906, 7.888, 7.988], [6.559, 6.193, 13.039], [9.047, 0.356, 5.454], [1.273, 0.52, 8.464], [5.052, 3.951, 6.608], [8.095, 9.594, 5.956], [8.754, 8.41, 8.52], [5.413, 4.391, 10.702], [3.965, 8.07, 10.922], [3.085, 2.531, 9.705], [2.573, 0.771, 5.924], [4.541, 2.48, 7.059], [5.128, 10.182, 6.089], [3.758, 6.472, 10.762], [10.208, 1.415, 12.271], [0.458, 6.72, 11.381], [9.608, 6.107, 12.001], [6.774, 4.949, 10.028], [5.294, 8.258, 11.799], [2.69, 5.392, 13.221], [2.895, 4.151, 9.804], [3.395, 4.289, 12.291], [2.347, 10.496, 7.36], [7.979, 3.964, 10.468], [4.578, 6.407, 7.839], [9.105, 2.939, 9.886], [10.156, 2.631, 11.161], [0.347, 8.356, 11.554], [8.509, 1.448, 9.583], [7.896, 7.128, 8.007], [5.435, 1.147, 6.771], [3.135, 2.264, 6.263], [9.962, 4.317, 7.051], [6.602, 0.205, 10.981], [4.354, 2.448, 8.665], [2.32, 7.533, 7.749], [6.473, 6.124, 6.08], [8.878, 5.3, 6.328], [1.109, 0.936, 5.244], [4.148, 8.595, 9.41], [0.96, 6.769, 8.224], [9.624, 3.639, 8.498], [4.681, 8.892, 6.974], [5.628, 5.337, 7.231], [1.736, 1.955, 9.037], [3.78, 10.468, 5.165], [1.06, 0.452, 12.118], [1.688, 6.248, 12.315], [1.13, 9.975, 9.67], [5.829, 5.973, 20.489], [7.084, 2.471, 22.07], [8.615, 4.524, 16.878], [3.006, 0.644, 16.558], [8.552, 5.976, 20.676], [5.83, 2.472, 20.488], [5.792, 0.723, 22.445], [3.738, 7.838, 16.813], [5.79, 7.728, 22.445], [4.931, 7.696, 18.597], [3.824, 6.273, 13.904], [10.196, 4.154, 15.356], [0.537, 4.224, 22.437], [9.668, 7.724, 20.964], [10.049, 9.511, 16.945], [10.034, 7.71, 18.852], [7.715, 5.364, 15.159], [5.753, 2.392, 18.403], [8.881, 7.906, 17.029], [7.086, 9.47, 22.07], [4.632, 2.126, 16.654], [3.304, 2.474, 20.685], [5.832, 9.469, 20.487], [9.666, 4.224, 20.962], [0.538, 0.723, 22.438], [4.531, 0.795, 18.923], [8.554, 9.473, 20.677], [4.656, 4.175, 18.916], [1.933, 0.845, 18.244], [4.416, 7.726, 20.975], [8.415, 8.03, 15.11], [8.233, 7.722, 22.494], [2.978, 4.224, 22.497], [7.298, 8.968, 17.359], [5.79, 4.226, 22.446], [4.658, 5.703, 16.77], [8.231, 4.224, 22.489], [1.829, 9.473, 22.07], [10.134, 6.063, 16.851], [0.536, 7.724, 22.438], [2.826, 9.034, 11.564], [9.685, 4.11, 18.715], [5.88, 5.755, 18.349], [1.718, 4.204, 18.167], [0.496, 2.446, 18.28], [0.58, 5.968, 20.481], [2.092, 6.395, 16.365], [1.83, 5.972, 22.069], [7.085, 5.974, 22.07], [0.178, 6.784, 14.401], [4.599, 9.786, 16.844], [6.849, 3.893, 17.599], [9.667, 0.725, 20.964], [3.302, 9.476, 20.685], [2.978, 0.724, 22.5], [3.302, 5.975, 20.683], [0.577, 2.472, 20.483], [8.233, 0.722, 22.492], [4.418, 0.725, 20.976], [9.984, 0.766, 18.9], [8.578, 6.693, 13.69], [0.903, 9.487, 18.332], [5.868, 9.768, 18.404], [4.418, 4.226, 20.973], [2.214, 9.328, 16.525], [5.539, 5.822, 14.819], [2.156, 7.712, 18.526], [0.579, 9.469, 20.483], [8.55, 2.473, 20.676], [1.831, 2.473, 22.069], [2.976, 7.724, 22.498], [0.992, 6.074, 18.433], [2.912, 1.29, 12.628], [5.276, 7.709, 15.47], [3.432, 4.3, 17.378], [6.668, 8.912, 15.514], [7.002, 10.437, 12.822], [0.851, 5.682, 15.388], [6.277, 1.144, 14.406], [7.037, 0.928, 18.226], [7.805, 8.22, 12.507], [5.02, 2.102, 14.876], [8.733, 0.541, 17.465], [3.521, 1.282, 14.504], [7.722, 6.245, 17.775], [5.237, 1.195, 10.364], [5.196, 3.746, 14.5], [1.871, 4.612, 14.388]]}, "run_times": ["melt and quench of 2 cells with the learned potential PET-MAD, 64 runs (160 atoms): 2,052 to 5,844 s each on 4 vCPUs (AMD EPYC, Intel Xeon).", "r²SCAN relaxation, 127 runs (160 atoms): 99 to 671 s each on 16 vCPUs (AMD EPYC, Intel Xeon).", "HSE06 single point, 4 runs (160 atoms): 463 to 882 s each on 16 vCPUs (AMD EPYC, Intel Xeon)."]}